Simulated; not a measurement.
{"formula": "Hf4FeRh3", "space_group": "P4/mmm", "property": "electric field gradients and quadrupole couplings", "method": {"name": "r²SCAN", "program": "dft", "known_error": "In our tests on 74 crystals, none a known magnet or with a U, 83 quadrupole couplings lay typically 10% from the measured ones, but small ones can be far off, and in four salts with nearly degenerate d orbitals Fe's Mössbauer splittings were mostly 1.6 to 3 times too large."}, "notes": ["The gradients are for atoms at rest. Vzz is the tensor's principal value of largest size. A coupling is the size of eQVzz/h, for the isotope's tabulated quadrupole moment Q (Stone, IAEA, INDC(NDS)-0833, 2021). A site's number counts its element's sites in the structure's order.", "Spin–orbit coupling is left out, which can move the gradients at and beside Hf. In our tests it moved some heavy elements' by next to nothing, and Bi's in Bi₂Se₃ by over half.", "The gradients are those of the magnetic state, whose order, uneven filling of the orbitals or slight distortion can give a site a gradient or an asymmetry that the structure's symmetry forbids. Where it makes a site's atoms differ, the largest is given. An NQR line leaves out the hyperfine field of that order, which would split it.", "The remaining notes are on the crystal's structure and ground state.", "r²SCAN puts the magnetic metals Cr, Fe and Co too low in energy beside many of their compounds, so one that has been made can seem unstable, most of all where that element is among its competing phases.", "r²SCAN can give a metal moments that are too large, or that the real one lacks, and can choose the wrong order."], "caution": "Some of these results are doubtful; see the notes after them.", "structure": {"cell": {"a": 3.231, "c": 12.964}, "sites": [["Hf", "2g", 0, 0, 0.1187], ["Hf", "2g", 0, 0, 0.3733], ["Fe", "1c", 0.5, 0.5, 0], ["Rh", "1d", 0.5, 0.5, 0.5], ["Rh", "2h", 0.5, 0.5, 0.2522]], "relaxed_in": "r²SCAN", "starting_structure": "a calculated one from the Alexandria database"}, "values": {"sites": {"Hf1": {"Vzz_1e21_V_per_m2": -1.79, "asymmetry": 0.0, "Vzz_axis": "along c (towards a neighbouring Hf)", "isotope": "177Hf", "quadrupole_coupling_size_MHz": 146, "highest_NQR_line_MHz": 31.2}, "Hf2": {"Vzz_1e21_V_per_m2": 2.29, "asymmetry": 0.0, "Vzz_axis": "along c", "isotope": "177Hf", "quadrupole_coupling_size_MHz": 187, "highest_NQR_line_MHz": 40.0}, "Fe": {"Vzz_1e21_V_per_m2": 1.9, "asymmetry": 0.0}, "Rh1": {"Vzz_1e21_V_per_m2": -1.6, "asymmetry": 0.0}, "Rh2": {"Vzz_1e21_V_per_m2": -2.13, "asymmetry": 0.0}}}, "ground_state": {"method": "r²SCAN", "program": "dft", "energy_above_hull_meV_per_atom": 43, "magnetic_order": "antiferromagnetic"}, "notes_on_the_results": {"notes": ["At Hf2, a coarser mesh of k-points changes the gradient by 8%.", "At Fe, Rh1 and Rh2, a coarser mesh of k-points may change the gradient by up to a quarter, or by 0.04 × 10²¹ V/m² where it is small."]}, "run_times": {"this_property": ["r²SCAN single point with electric field gradients, 2 runs (16 atoms, spin-polarised): 52 s (324 k-points) and 92 s (784 k-points) on 16 vCPUs (AMD EPYC)."]}}